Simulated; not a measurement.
{"formula": "Hf4SnC2Te", "space_group": "P-6m2", "property": "plasma frequency and Fermi velocity", "method": {"name": "r²SCAN", "program": "The DFT code and BoltzTraP2 26.3.1", "known_error": "In our tests on 28 metals, its plasma frequencies missed the measured ones by 13% in the median and were mostly too high, most of all in the magnets Fe and FeSn, at 1.7 and 2.6 times the measured."}, "notes": ["BoltzTraP2 interpolated the bands from 300 irreducible k-points. The sums over the Fermi surface are at 300 K, without spin–orbit coupling. The plasma frequency is Drude's, unscreened. All electrons are taken to have one mean free path λ, which isn't calculated. Correlations that make electrons heavier are left out."], "structure": {"cell": {"a": 3.431, "c": 13.722}, "sites": [["Hf", "2g", 0, 0, 0.3437], ["Hf", "2h", "1/3", "2/3", 0.171], ["Sn", "1a", 0, 0, 0], ["C", "2i", "2/3", "1/3", 0.2569], ["Te", "1d", "1/3", "2/3", 0.5]], "relaxed_in": "r²SCAN", "starting_structure": "a calculated one from the Open Quantum Materials Database"}, "values": {"plasma_frequency_eV": 4.33, "rms_fermi_velocity_1e5_m_per_s": 6.82, "resistivity_times_mean_free_path_1e-16_ohm_m2": 18.3, "lowest_plasma_frequency_eV": 2.04, "highest_plasma_frequency_eV": 5.1, "resistivity_times_mean_free_path_along_best_axis_1e-16_ohm_m2": 13.2, "resistivity_times_mean_free_path_along_worst_axis_1e-16_ohm_m2": 80.6}, "ground_state": {"method": "r²SCAN", "program": "dft", "energy_above_hull_meV_per_atom": 51, "magnetic_order": "none"}, "notes_on_the_results": {"notes": ["The plasma frequency is 5.10 eV in the ab plane and 2.04 along c, with a root mean square of 4.33. On their own k-mesh, these sums have 0.27 states per eV and atom at the Fermi level.", "The resistivity times λ is 13.2 × 10⁻¹⁶ Ω m² in the ab plane and 80.6 along c, with a harmonic mean of 18.3."]}, "run_times": {"this_property": ["r²SCAN single point with band energies, 2 runs (8 atoms, 432 k-points): 20 s (bands at 72 k-points) and 24 s (bands at 120 k-points) on 4 vCPUs (AMD EPYC).", "r²SCAN single point with band energies, 3 runs (8 atoms, 432 k-points): from 20 s (bands at 320 k-points) to 22 s (bands at 300 k-points) on 16 vCPUs (AMD EPYC), summing to 63 s.", "BoltzTraP2, band interpolation and Boltzmann transport, 3 runs (8 atoms, 7 bands): from 7 s (72 irreducible k-points) to 8 s (300 irreducible k-points) on 4 vCPUs, summing to 22 s.", "Together these used 21 vCPU-minutes."]}}